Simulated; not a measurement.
{"formula": "La2Pd4Sb3P", "space_group": "P-4m2", "property": "relaxed structure and formation energy", "method": {"name": "r²SCAN", "program": "dft", "known_error": "On compounds other than oxides and halides in our tests, it missed measured formation enthalpies by 0.06 eV per atom and volumes by 1.6% on average. Its competing phases and elements may have used any of our builds. Put on one zero, their energies agreed within 0.13 meV per atom in nine of ten, but about one magnetic run in fifty ended in another state."}, "notes": ["A learned potential took the relaxation's first steps, and DFT finished it. No distortion of lower symmetry was looked for, except any that an order of spins or orbitals brings, so the crystal may be unstable against one.", "The values with spin–orbit coupling rest on a further run, with no atom moved. All the others leave it out.", "The hull is built from a list of measured and predicted phases of these elements, in the same method. Most of those were relaxed by a learned potential and then loosely by DFT, which in a few left the potential's cell as it was.", "In our tests the cohesive energies of 22 transition metals missed by 0.4 eV per atom on average, and a compound carries its elements' errors in proportion.", "The states at the Fermi level are averaged over about 0.1 eV.", "A label such as Pd1 counts that element's sites, in the structure's order.", "Our list of phases has no other structure of this formula, so none was compared."], "structure": {"cell": {"a": 4.622, "c": 10.219}, "sites": [["La", "2g", 0, 0.5, 0.2573], ["Pd", "1a", 0, 0, 0], ["Pd", "1b", 0.5, 0.5, 0], ["Pd", "2g", 0, 0.5, 0.6097], ["Sb", "1c", 0.5, 0.5, 0.5], ["Sb", "2g", 0, 0.5, 0.8668], ["P", "1d", 0, 0, 0.5]], "relaxed_in": "r²SCAN", "before_relaxation": {"source": "a calculated one from the Alexandria database", "space_group": "P-4m2", "cell": {"a": 4.631, "c": 10.284}, "sites": [["La", "2g", 0, 0.5, 0.2566], ["Pd", "1a", 0, 0, 0], ["Pd", "1b", 0.5, 0.5, 0], ["Pd", "2g", 0, 0.5, 0.611], ["Sb", "1c", 0.5, 0.5, 0.5], ["Sb", "2g", 0, 0.5, 0.8666], ["P", "1d", 0, 0, 0.5]]}}, "values": {"formation_energy_eV_per_atom": -0.953, "energy_above_hull_meV_per_atom": 46, "cohesive_energy_eV_per_atom": 4.48, "band_gap_eV": 0.0, "states_at_fermi_level_per_eV_per_atom": 0.33, "unenhanced_sommerfeld_coefficient_mJ_per_K2_per_mol_of_atoms": 0.77, "density_g_per_cm3": 8.36, "volume_Å3_per_atom": 21.83, "magnetic_order": "none", "formation_energy_with_spin_orbit_eV_per_atom": -0.949, "band_gap_with_spin_orbit_eV": 0.0, "states_at_fermi_level_with_spin_orbit_per_eV_per_atom": 0.33, "dimensions_of_bonding": 3, "is_polar": false, "nearest_neighbours_Å": {"Pd–P": 2.57, "Pd–Sb": 2.57, "La–Sb": 3.39}, "neighbours": {"La": "6 Sb (2 at 3.39 and 4 at 3.51 Å), 2 P at 3.39 Å and 9 Pd (4 at 3.50, 4 at 3.54 and 1 at 3.60 Å) [1 more Sb at 3.99 Å]", "Pd1 and Pd2": "4 Sb at 2.68 Å, 4 Pd at 3.27 Å and 4 La at 3.50 Å", "Pd3": "3 Sb (2 at 2.57 and 1 at 2.63 Å), 2 P at 2.57 Å and 5 La (4 at 3.54 and 1 at 3.60 Å)", "Sb1": "4 Pd at 2.57 Å and 4 La at 3.39 Å", "Sb2": "5 Pd (1 at 2.63 and 4 at 2.68 Å) and 4 La at 3.51 Å [1 more La at 3.99 Å]", "P": "4 Pd at 2.57 Å and 4 La at 3.39 Å [distorted PPd₄La₄ triangular dodecahedron]"}, "lowest_mixture_of_other_formulas": [{"formula": "LaPd2Sb2", "space_group": "P4/nmm", "share_of_atoms": 0.65, "formation_energy_eV_per_atom": -0.955, "structure_is_from": "the Materials Project"}, {"formula": "La2Pd4P3", "space_group": "I-4m2", "share_of_atoms": 0.27, "formation_energy_eV_per_atom": -1.188, "structure_is_by_analogy": true}, {"formula": "PdSb2", "space_group": "Pa-3", "share_of_atoms": 0.06, "formation_energy_eV_per_atom": -0.344, "structure_is_from": "the Materials Project"}, {"formula": "LaP", "space_group": "Fm-3m", "share_of_atoms": 0.02, "formation_energy_eV_per_atom": -1.823, "structure_is_from": "the Materials Project"}], "energy_above_that_mixture_meV_per_atom": 46}, "notes_on_the_results": {"notes": ["The formation energy is relative to double hcp La, fcc Pd (ferromagnetic in r²SCAN, unlike the real metal; the moments lower that metal by about 10 meV per Pd atom), rhombohedral Sb and black P (measured enthalpies usually start from red P or else from white P, which lies higher).", "No lower state came from starting with parallel spins."]}, "run_times": {"relaxation_and_ground_state": ["The learned potential PET-MAD, first guess at the structure, which DFT may not use (10 atoms): 12 s on 4 vCPUs (AMD EPYC).", "r²SCAN single point, 5 runs (10 atoms): from 11 s (144 k-points, light settings) to 28 s (384 k-points) on 4 vCPUs (AMD EPYC), summing to 97 s.", "r²SCAN relaxation (10 atoms, 192 k-points, 5 steps): 14 s on 16 vCPUs (AMD EPYC).", "r²SCAN single point with band energies (10 atoms, 196 k-points, bands at 121 k-points): 14 s on 16 vCPUs (AMD EPYC).", "r²SCAN single point with density of states (10 atoms, 147 k-points, 1,176-point k-mesh for the density of states): 14 s on 16 vCPUs (AMD EPYC).", "r²SCAN+SOC single point with density of states (10 atoms, 147 k-points, 1,176-point k-mesh for the density of states): 42 s on 16 vCPUs (AMD EPYC).", "Together these used 30 vCPU-minutes."]}}